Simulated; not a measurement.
{"film": "hydrogenated amorphous silicon carbide (SiC:H) with 42% H", "gas": "NO", "method": "Plane-wave PAW DFT in VASP 6.6.1, at Γ, in fixed periodic cells with one neutral molecule or atom of the gas. The learned potential PET-MAD-S 1.6, with D3, proposed the sites and paths, and chose the optimiser's steps. It knows no spin, so it was shown N₂ in place of NO. The search can therefore miss places where NO takes an electron from the film or reacts with it. Any structure here was then relaxed on r²SCAN+rVV10's own forces, with a cutoff of 400 eV and VASP's standard PAW datasets for most non-metals. Those settings also gave the vibrations, and leave multiple bonds such as N₂'s about 1% too long. Energies are single points at those structures, with more accurate datasets and a cutoff of 600 eV, in r²SCAN+rVV10, rev-vdW-DF2, PBE0-D3(BJ) and r²SCAN. The last lacks long-range dispersion, and any of them may prefer another site or path than the first's. NO is held in its doublet, and DFT tried it both ways round at each proposed place. Energies have no zero-point or thermal term, unless they say so.", "cells": "The film is modelled by 5 periodic cells, with no surface, which were chosen from 12 for a low energy and a wide gap. Each was built from chosen groups, with no dangling bond, by Wooten, Winer and Weaire's bond switching on our own rough springs, at a chosen 1.95 g/cm³, so its chemistry is assumed, and a deposited film has more defects. The learned potential PET-MAD-S 1.6 then relaxed each, with or without a brief anneal, and kept whichever of 70 or more local disturbances lowered it, and r²SCAN+rVV10 relaxed it to zero stress. This case tried 5 of them, with their atoms relaxed again in VASP.", "check_against_measurements": "This case has no verdict of its own. r²SCAN+rVV10's medians, with zero-point energy, were compared with measurements by marks that were set beforehand. For He, Ne, H₂, O₂, Ar and N₂ in plain, melt-quenched amorphous SiO₂ they're 0.07 eV from silica glass's heats of solution on average, and five bind too strongly. That passes the mark of 0.1 eV, but is 64% of their mean size, so it shows little more than that they're small. SiO₂ of ordinary density that was built by bond switching does the same.", "known_errors": "These are in r²SCAN+rVV10, with percentages of the values' mean size. A case's cells scatter by 0.12 eV (33%) on average, as a standard deviation, so a median of five is itself rough. In cells of 22 films, nearly all of light elements, eight k-points, relaxing at the final settings, or single points in a second code (our DFT code) each moved the value by at most 0.006 eV (under 2%) on average, as did eight copies of the cell with one molecule, in the learned potential. A harder search from another seed found a site more than 0.05 eV lower in 1 of 30 cells, by 0.38 eV (57% of that one).", "film_alone": {"atoms_in_a_cell": {"Si": 40, "C": 44, "H": 60}, "density_g_per_cm3": 1.96, "median_gap_at_Γ_eV": {"r²SCAN+rVV10": 3.07, "rev-vdW-DF2": 2.79, "PBE0-D3(BJ)": 4.47, "r²SCAN": 3.1}}, "definitions": "A cell's energy of solution is that of moving one molecule or atom from the vacuum to the lowest site found in that cell, and is negative where it binds. The gas has to stay whole, with no new covalent bond, though it may bind to a metal's ion, and H₂O, NH₃, HF and H₂ to any cation. The potential relaxed it from dozens of starts in each cell, and r²SCAN+rVV10 from the lowest few of those. A real film also has rare sites that cells so small lack, which could hold the first of a gas more tightly. The gas's vibrations are harmonic, with the film held. One whose force constant is negative or under 0.05 eV/Å² is listed as soft, and is raised to that wherever it's used. The film's strain energy is that of its atoms as they stand, with the gas taken away, minus the relaxed film's. Two of the film's atoms count as bonded up to 0.33 Å beyond their covalent radii's sum, but not a metal to a metal, Si or Ge, nor two cations that only share an edge. A bond is listed as broken or made only if their distance also changes by more than 0.5 Å.", "cells_with_a_value": 5, "free_gas_in_r²SCAN+rVV10": {"bonds_Å": [1.165], "wavenumbers_per_cm": [1990]}, "median_energy_of_solution_eV": {"r²SCAN+rVV10": -0.27, "rev-vdW-DF2": -0.23, "PBE0-D3(BJ)": -0.1, "r²SCAN": 0.02}, "methods_with_dispersion_agree": {"on_the_sign": true, "spread_eV": 0.17, "as_a_percent_of_r²SCAN+rVV10's": 63}, "r²SCAN+rVV10's_median_with_the_gas's_zero-point_energy_eV": -0.23, "by_cell": {"cell 1": {"energy_above_the_free_gas_eV": {"r²SCAN+rVV10": -0.27, "rev-vdW-DF2": -0.23, "PBE0-D3(BJ)": -0.09, "r²SCAN": 0.03}, "r²SCAN+rVV10": {"zero-point_energy_above_the_free_gas's_eV": 0.03, "gas's_wavenumbers_per_cm": [70, 100, 120, 170, 270, 1830], "gas's_bonds_Å": [1.179], "nearest_contacts_Å": "N···H 1.88, N···H 2.40, O···H 2.43, N···H 2.45, O···H 2.45, O···H 2.61", "gas's_Bader_charge": -0.17, "gas's_share_of_its_free_spin": 0.99, "from_its_centre_to_the_untouched_film's_nearest_atom_Å": 2.11, "film's_largest_move_Å": "H 0.08", "film's_strain_energy_eV": 0.03, "film's_bonds_changed": "none", "gas's_atoms_from_its_centre_Å": "N -0.42 -0.03 -0.47; O 0.37 0.02 0.41", "film's_atoms_within_4_Å_of_that_centre": "H 0.17 0.99 -1.94; H -0.03 -2.30 1.06; H -0.01 2.74 0.26; H -0.55 -2.03 -1.86; H 2.36 -0.23 -1.56; H 1.76 1.47 1.77; H -0.07 1.74 2.33; H -2.11 1.11 -1.74; H 2.52 -1.41 0.79; H -1.57 2.57 -0.47; H 2.90 1.08 -0.50; H 0.88 -1.14 -2.79; C -0.99 -2.72 1.40; C -0.62 3.11 -0.58; Si 0.20 2.47 -2.22; C -2.71 -0.24 1.95; Si -1.48 -1.40 2.71; C 3.15 0.52 -1.41; H 1.72 -3.03 -0.01; C 0.09 -0.78 3.54; C -0.83 -3.08 -1.75; Si 1.92 -0.61 3.05; Si -1.88 -3.16 -0.24; C 2.44 1.11 2.54; C 2.74 -1.73 1.82; C -0.81 1.94 3.11; C -2.47 0.77 -2.72; C -3.22 -1.84 -0.81; Si -2.50 1.53 2.42; Si -3.83 -0.92 0.67"}}, "cell 2": {"energy_above_the_free_gas_eV": {"r²SCAN+rVV10": -0.03, "rev-vdW-DF2": 0.03, "PBE0-D3(BJ)": 0.12, "r²SCAN": 0.25}, "r²SCAN+rVV10": {"zero-point_energy_above_the_free_gas's_eV": 0.05, "gas's_wavenumbers_per_cm": [90, 120, 160, 210, 290, 1870], "gas's_bonds_Å": [1.174], "nearest_contacts_Å": "O···H 1.96, N···H 2.01, O···H 2.42, N···H 2.52, O···H 2.56, O···H 2.56", "gas's_Bader_charge": -0.14, "gas's_share_of_its_free_spin": 0.96, "from_its_centre_to_the_untouched_film's_nearest_atom_Å": 2.18, "film's_largest_move_Å": "H 0.16", "film's_strain_energy_eV": 0.07, "film's_bonds_changed": "none", "gas's_atoms_from_its_centre_Å": "N 0.36 0.31 -0.40; O -0.32 -0.27 0.35", "film's_atoms_within_4_Å_of_that_centre": "H -2.15 -0.65 -0.22; H 2.08 -0.70 -0.67; H 1.10 0.06 2.28; H -1.15 -1.92 -1.42; H -0.02 1.26 2.38; H -0.96 2.58 -0.02; H 0.16 -1.44 -2.49; C 1.83 -0.72 2.13; H -0.55 1.66 -2.32; H 1.28 -1.67 2.04; H 1.12 -2.69 -0.32; Si 2.87 -0.58 0.61; H -2.12 1.54 -1.58; C -0.91 -1.67 -2.45; Si 0.27 3.10 0.63; H 1.49 2.39 -1.47; C 0.48 2.22 2.33; C -3.17 -1.01 -0.06; C -1.61 1.46 -2.54; H 1.34 0.60 -3.09; H -1.47 -1.99 2.60; C 1.64 3.16 -0.71; Si -1.80 -0.25 -3.30; H -0.94 -0.47 3.64; H -2.52 0.98 2.82; C 3.81 1.08 0.35"}}, "cell 3": {"energy_above_the_free_gas_eV": {"r²SCAN+rVV10": -0.31, "rev-vdW-DF2": -0.28, "PBE0-D3(BJ)": -0.22, "r²SCAN": -0.07}, "r²SCAN+rVV10": {"zero-point_energy_above_the_free_gas's_eV": 0.03, "gas's_wavenumbers_per_cm": [40, 60, 120, 130, 160, 1940], "gas's_bonds_Å": [1.167], "nearest_contacts_Å": "O···H 2.46, N···H 2.55, N···H 2.56, O···H 2.61, O···H 2.64, N···H 2.68", "gas's_Bader_charge": -0.05, "gas's_share_of_its_free_spin": 0.97, "from_its_centre_to_the_untouched_film's_nearest_atom_Å": 2.46, "film's_largest_move_Å": "H 0.12", "film's_strain_energy_eV": 0.01, "film's_bonds_changed": "none", "gas's_atoms_from_its_centre_Å": "N -0.55 0.21 0.20; O 0.48 -0.18 -0.17", "film's_atoms_within_4_Å_of_that_centre": "H 1.17 2.08 -0.86; H -0.81 -2.43 0.07; H -1.20 2.05 -1.45; H -1.49 -1.88 -1.56; H 0.65 2.73 0.64; H -0.86 0.40 2.72; H 1.07 -1.71 2.23; H 1.34 -2.52 -1.04; H -1.56 -0.49 -2.65; H -3.12 0.33 -0.55; C 0.96 3.04 -0.38; H 2.81 0.07 1.90; C -1.98 -1.48 -2.46; H 3.21 0.96 -0.97; H -1.52 -2.33 2.18; H 0.88 -1.21 -3.23; H 0.89 2.26 -2.76; Si -0.81 3.45 -1.05; H -1.89 3.11 1.11; H 2.10 2.49 2.00; C -1.70 0.39 3.43; H 2.93 -2.67 0.45"}}, "cell 4": {"energy_above_the_free_gas_eV": {"r²SCAN+rVV10": -0.37, "rev-vdW-DF2": -0.38, "PBE0-D3(BJ)": -0.31, "r²SCAN": -0.14}, "r²SCAN+rVV10": {"zero-point_energy_above_the_free_gas's_eV": 0.02, "gas's_wavenumbers_per_cm": [40, 40, 60, 70, 90, 1960], "gas's_bonds_Å": [1.167], "nearest_contacts_Å": "O···H 2.60, N···H 2.68, N···H 2.75, N···H 2.87, O···H 2.90, N···H 2.91", "gas's_Bader_charge": -0.04, "gas's_share_of_its_free_spin": 0.99, "from_its_centre_to_the_untouched_film's_nearest_atom_Å": 2.91, "film's_largest_move_Å": "H 0.04", "film's_strain_energy_eV": 0.0, "film's_bonds_changed": "none", "gas's_atoms_from_its_centre_Å": "N 0.41 -0.11 -0.46; O -0.36 0.10 0.40", "film's_atoms_within_4_Å_of_that_centre": "H -1.21 -1.37 -2.28; H -1.81 2.25 0.54; H -1.85 -2.31 -0.19; H 1.47 2.55 -0.73; H 2.13 -1.93 1.10; H -0.64 -2.39 1.89; H 0.41 2.19 -2.24; H 2.96 -0.82 -0.87; H 3.05 0.38 1.39; H 0.48 0.48 3.30; H -2.15 1.03 -2.56; H 0.36 0.87 -3.38; H 0.10 -3.63 -0.47; H 3.05 1.60 -1.48; H 1.29 2.96 1.92; H -3.05 0.75 2.12; H 2.17 -0.07 -3.14; C 0.18 1.95 -3.28; C -1.91 3.34 0.52; C 0.02 -2.84 2.65; H 0.27 -0.83 -3.79; C -1.92 -1.93 -2.90"}}, "cell 5": {"energy_above_the_free_gas_eV": {"r²SCAN+rVV10": -0.23, "rev-vdW-DF2": -0.19, "PBE0-D3(BJ)": -0.1, "r²SCAN": 0.02}, "r²SCAN+rVV10": {"zero-point_energy_above_the_free_gas's_eV": 0.03, "gas's_wavenumbers_per_cm": [60, 80, 140, 160, 190, 1890], "gas's_bonds_Å": [1.172], "nearest_contacts_Å": "O···H 2.42, O···H 2.47, N···H 2.49, N···H 2.52, O···H 2.59, O···H 2.60", "gas's_Bader_charge": -0.11, "gas's_share_of_its_free_spin": 0.97, "from_its_centre_to_the_untouched_film's_nearest_atom_Å": 2.39, "film's_largest_move_Å": "H 0.33", "film's_strain_energy_eV": 0.05, "film's_bonds_changed": "none", "gas's_atoms_from_its_centre_Å": "N -0.20 -0.42 0.42; O 0.18 0.36 -0.37", "film's_atoms_within_4_Å_of_that_centre": "H 2.23 -0.86 0.67; H -2.15 1.08 0.97; H -0.22 -1.15 -2.43; H -1.48 1.12 -1.96; H 0.70 2.73 0.09; H 2.70 0.02 -0.88; H 1.06 2.12 1.70; H 1.70 -0.58 2.32; C -2.89 0.30 0.84; C 2.59 -0.79 1.70; Si -3.10 -0.37 -0.90; C 1.42 2.80 0.91; H -2.79 -0.43 1.65; Si -0.80 -2.45 -2.01; H -1.46 2.92 0.38; C -2.58 1.01 -2.01; C 3.10 1.02 -1.08; H 2.53 1.41 -1.94; C -2.51 -2.15 -1.18; H 1.53 -3.27 -1.06; H -1.31 -2.75 2.27; H -0.08 2.48 -2.90; Si 3.11 2.21 0.34; H -1.04 3.65 -1.16"}}}, "run_times": ["r²SCAN+rVV10 relaxation and vibrations of the free gas, in VASP (2 atoms): 623 s on 16 vCPUs (Intel Xeon).", "single points in r²SCAN+rVV10, then rev-vdW-DF2, then r²SCAN, then PBE0-D3(BJ), in VASP, 16 runs (2 to 146 atoms): 379 to 5,326 s each on 16 vCPUs (AMD EPYC, Intel Xeon).", "r²SCAN+rVV10 relaxation of the film alone, in VASP, 8 runs (144 atoms): 176 to 367 s each on 16 vCPUs (AMD EPYC, Intel Xeon).", "the search for sites and paths with the learned potential PET-MAD-S 1.6, 5 runs (146 atoms): 5,082 to 11,463 s each on 16 vCPUs (AMD EPYC).", "r²SCAN+rVV10 relaxation of the gas at a site, in VASP, 24 runs (146 atoms): 274 to 2,696 s each on 16 vCPUs (AMD EPYC, Intel Xeon).", "r²SCAN+rVV10 search for the saddle at a top, in VASP, 24 runs (146 atoms): 892 to 7,764 s each on 16 vCPUs (AMD EPYC, Intel Xeon).", "r²SCAN+rVV10 relaxations from both sides of the highest top, in VASP, 6 runs (146 atoms): 1,885 to 5,775 s each on 16 vCPUs (AMD EPYC, Intel Xeon).", "single points in r²SCAN+rVV10, in VASP, 10 runs (144 atoms): 163 to 270 s each on 16 vCPUs (AMD EPYC, Intel Xeon).", "r²SCAN+rVV10 vibrations of the gas in the held film, in VASP, 10 runs (146 atoms): 959 to 3,349 s each on 16 vCPUs (AMD EPYC, Intel Xeon)."]}